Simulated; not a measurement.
{"formula": "Tl2CuHgBr6", "space_group": "C2/m", "property": "band gap", "method": {"name": "HSE06, without phonons or spin–orbit coupling, but for the values that name the coupling", "program": "dft", "known_error": "In our tests on 44 magnetic insulators of 3d metals, HSE06 missed the measured gap, mostly an edge of absorption, by 0.7 eV on average, and was usually too wide."}, "notes": ["Whether the gap is direct is judged in the zone of the magnetic cell, which is twice as large as the crystal's primitive cell and folds its bands.", "That is with the moments along c, and is only an estimate, since a magnet's band edges may be other states in the two methods.", "The remaining notes are on the crystal's structure and ground state.", "r²SCAN binds monovalent Cu in halides too weakly against divalent Cu and the metal, by 0.3 to 0.5 eV for each Cu atom in our tests against measurement. So it makes the real CuCl, CuBr and CuI unstable, and halides with less Cu too stable.", "r²SCAN+rVV10 can choose the wrong magnetic order, or give one to a crystal that really has none."], "values": {"band_gap_eV": 1.87, "gap_type": "indirect", "least_direct_gap_eV": 1.91, "band_gap_with_spin_orbit_eV": 1.86, "sizes_of_the_largest_moments_within_atomic_spheres_μB": {"Cu": 0.54}}, "structure": {"cell": {"a": 12.045, "b": 7.21, "c": 8.158, "beta": 120.41}, "sites": [["Tl", "4i", 0.2799, 0, 0.7916], ["Cu", "2a", 0, 0, 0], ["Hg", "2d", 0, 0.5, 0.5], ["Br", "4i", 0.263, 0, 0.359], ["Br", "8j", 0.0505, 0.2369, 0.836]], "relaxed_in": "r²SCAN+rVV10", "starting_structure": "a calculated one from the Alexandria database"}, "ground_state": {"method": "r²SCAN+rVV10", "program": "dft", "energy_above_hull_meV_per_atom": 27, "band_gap_eV": 0.76, "band_gap_with_spin_orbit_eV": 0.75, "magnetic_order": "antiferromagnetic"}, "notes_on_the_results": {"notes": ["The gap with spin–orbit coupling is HSE06's, less the 0.01 eV that the coupling takes from the gap in r²SCAN+rVV10 on this structure."]}, "run_times": {"this_property": ["HSE06 single point with band energies (20 atoms, 18 k-points, bands at 10 k-points, spin-polarised): 71 s on 32 vCPUs (Intel Xeon)."]}}